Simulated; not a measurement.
{"series": "Ions by the loss of X from Hf(OMe)X, in the gas", "what_changes": "the ligand X", "about": "These values are gathered from the members' own records, and the series may have further members that aren't given here. A pair of members is compared in the methods that have both. The methods disagree on it if two put it in opposite orders, each by more than any stated margin, and it's otherwise too close to tell if one is within that margin. Signs are counted likewise. A percentage is null where the mean size is within the margin. Agreement between methods doesn't show that they're right.", "quantities": [{"quantity": "the threshold at 0 K of dissociative attachment, with the electron on what is lost, in eV", "methods_and_checks": ["A threshold is the least energy that an electron has to bring for the parts at rest, with no barrier or resonance calculated, and a negative one means that the step gives out energy. Single points in PySCF, in a triple-zeta basis with diffuse functions (quadruple zeta for CCSD(T)), on ωB97X-D3(BJ) structures, with a shared spin–orbit shift and, unless the value is vertical, zero-point energy. A member may never have been made. Each ion has the lowest form that any start reached. Other isomers weren't searched for, and may lie lower. Thresholds of attachment aren't checked against measurements."], "members": [{"member": "e⁻ + HfCp(OMe) → Hf(OMe) + Cp⁻ (X = Cp)", "note": "In ωB97M-V, HfCp(OMe) is a mixture of spins (⟨S²⟩ is 0.26, against 0.00 for a pure singlet), and no energy is corrected for that.", "ωB97M-V": 2.53, "PBE0-D3(BJ)": 2.56, "r²SCAN-D4": 2.6, "B2GP-PLYP-D3(BJ)": 2.56, "CCSD(T)": 2.47}, {"member": "e⁻ + HfMe(OMe) → Hf(OMe) + CH3⁻ (X = Me)", "ωB97M-V": 2.88, "PBE0-D3(BJ)": 2.93, "r²SCAN-D4": 2.77, "B2GP-PLYP-D3(BJ)": 2.97, "CCSD(T)": 2.87}, {"member": "e⁻ + HfCl(OMe) → Hf(OMe) + Cl⁻ (X = Cl)", "ωB97M-V": 1.66, "PBE0-D3(BJ)": 1.6, "r²SCAN-D4": 1.7, "B2GP-PLYP-D3(BJ)": 1.78, "CCSD(T)": 1.71}, {"member": "e⁻ + Hf(NMe2)(OMe) → Hf(OMe) + NMe2⁻ (X = NMe2, dimethylamido)", "ωB97M-V": 3.35, "PBE0-D3(BJ)": 3.36, "r²SCAN-D4": 3.18, "B2GP-PLYP-D3(BJ)": 3.53, "CCSD(T)": 3.45}, {"member": "e⁻ + Hf(OMe)2 → Hf(OMe) + OCH3⁻ (X = OMe, methoxo)", "ωB97M-V": 3.66, "PBE0-D3(BJ)": 3.59, "r²SCAN-D4": 3.43, "B2GP-PLYP-D3(BJ)": 3.8, "CCSD(T)": 3.72}], "agreement": {"margin": 0.05, "all methods": {"on_each_member's_sign": {"agree": 5, "disagree": 0}, "on_each_pair's_order": {"agree": 10, "disagree": 0}}, "PBE0-D3(BJ) against ωB97M-V": {"on_each_member's_sign": {"agree": 5, "disagree": 0}, "on_each_pair's_order": {"agree": 10, "disagree": 0}, "mean_difference": -0.008, "mean_absolute_difference_as_percent_of_the_mean_size": 1.6, "mean_absolute_difference_in_changes_between_members_as_percent_of_their_mean_size": 6.8}, "r²SCAN-D4 against ωB97M-V": {"on_each_member's_sign": {"agree": 5, "disagree": 0}, "on_each_pair's_order": {"agree": 10, "disagree": 0}, "mean_difference": -0.08, "mean_absolute_difference_as_percent_of_the_mean_size": 4.4, "mean_absolute_difference_in_changes_between_members_as_percent_of_their_mean_size": 16.8}, "B2GP-PLYP-D3(BJ) against ωB97M-V": {"on_each_member's_sign": {"agree": 5, "disagree": 0}, "on_each_pair's_order": {"agree": 10, "disagree": 0}, "mean_difference": 0.112, "mean_absolute_difference_as_percent_of_the_mean_size": 4.0, "mean_absolute_difference_in_changes_between_members_as_percent_of_their_mean_size": 7.3}, "CCSD(T) against ωB97M-V": {"on_each_member's_sign": {"agree": 5, "disagree": 0}, "on_each_pair's_order": {"agree": 10, "disagree": 0}, "mean_difference": 0.028, "mean_absolute_difference_as_percent_of_the_mean_size": 2.0, "mean_absolute_difference_in_changes_between_members_as_percent_of_their_mean_size": 8.1}}}, {"quantity": "the threshold at 0 K of dissociative ionisation, in eV", "methods_and_checks": ["A threshold is the least energy that an electron has to bring for the parts at rest, with no barrier or resonance calculated, and a negative one means that the step gives out energy. Single points in PySCF, in a triple-zeta basis with diffuse functions (quadruple zeta for CCSD(T)), on ωB97X-D3(BJ) structures, with a shared spin–orbit shift and, unless the value is vertical, zero-point energy. A member may never have been made. Each ion has the lowest form that any start reached. Other isomers weren't searched for, and may lie lower. The check that follows covers only the members that are marked as within it. On 16 measured thresholds of dissociative ionisation (of halomethanes, three hydrides and three carbonyls), ωB97M-V is off by a mean of 0.25 eV (2.1%), which passes the limit of 3% that was set beforehand, as do its trends."], "members": [{"member": "e⁻ + HfCp(OMe) → Hf(OMe)⁺ + Cp + 2 e⁻ (X = Cp)", "note": "In ωB97M-V, HfCp(OMe) is a mixture of spins (⟨S²⟩ is 0.26, against 0.00 for a pure singlet), and no energy is corrected for that. In the reference determinant of CCSD(T), Hf(OMe)⁺ is a mixture of spins (⟨S²⟩ is 0.44, against 0.00 for a pure singlet), which makes CCSD(T) less sure.", "ωB97M-V": 10.42, "PBE0-D3(BJ)": 10.43, "r²SCAN-D4": 10.39, "B2GP-PLYP-D3(BJ)": 10.43, "CCSD(T)": 10.43}, {"member": "e⁻ + HfMe(OMe) → Hf(OMe)⁺ + CH3 + 2 e⁻ (X = Me)", "note": "In the reference determinant of CCSD(T), Hf(OMe)⁺ is a mixture of spins (⟨S²⟩ is 0.44, against 0.00 for a pure singlet), which makes CCSD(T) less sure.", "ωB97M-V": 9.04, "PBE0-D3(BJ)": 8.99, "r²SCAN-D4": 8.74, "B2GP-PLYP-D3(BJ)": 8.95, "CCSD(T)": 9.07}, {"member": "e⁻ + HfCl(OMe) → Hf(OMe)⁺ + Cl + 2 e⁻ (X = Cl)", "note": "In the reference determinant of CCSD(T), Hf(OMe)⁺ is a mixture of spins (⟨S²⟩ is 0.44, against 0.00 for a pure singlet), which makes CCSD(T) less sure.", "ωB97M-V": 11.35, "PBE0-D3(BJ)": 11.25, "r²SCAN-D4": 11.37, "B2GP-PLYP-D3(BJ)": 11.32, "CCSD(T)": 11.38}, {"member": "e⁻ + Hf(NMe2)(OMe) → Hf(OMe)⁺ + NMe2 + 2 e⁻ (X = NMe2, dimethylamido)", "note": "In the reference determinant of CCSD(T), Hf(OMe)⁺ is a mixture of spins (⟨S²⟩ is 0.44, against 0.00 for a pure singlet), which makes CCSD(T) less sure.", "ωB97M-V": 9.92, "PBE0-D3(BJ)": 9.89, "r²SCAN-D4": 9.68, "B2GP-PLYP-D3(BJ)": 10.02, "CCSD(T)": 10.11}, {"member": "e⁻ + Hf(OMe)2 → Hf(OMe)⁺ + OCH3 + 2 e⁻ (X = OMe, methoxo)", "note": "In the reference determinant of CCSD(T), Hf(OMe)⁺ is a mixture of spins (⟨S²⟩ is 0.44, against 0.00 for a pure singlet), which makes CCSD(T) less sure.", "ωB97M-V": 11.23, "PBE0-D3(BJ)": 11.09, "r²SCAN-D4": 10.92, "B2GP-PLYP-D3(BJ)": 11.33, "CCSD(T)": 11.41}], "agreement": {"margin": 0.05, "all methods": {"on_each_member's_sign": {"agree": 5, "disagree": 0}, "on_each_pair's_order": {"agree": 9, "disagree": 0, "too_close_to_tell": 1}}, "PBE0-D3(BJ) against ωB97M-V": {"on_each_member's_sign": {"agree": 5, "disagree": 0}, "on_each_pair's_order": {"agree": 10, "disagree": 0}, "mean_difference": -0.062, "mean_absolute_difference_as_percent_of_the_mean_size": 0.6, "mean_absolute_difference_in_changes_between_members_as_percent_of_their_mean_size": 6.2}, "r²SCAN-D4 against ωB97M-V": {"on_each_member's_sign": {"agree": 5, "disagree": 0}, "on_each_pair's_order": {"agree": 10, "disagree": 0}, "mean_difference": -0.172, "mean_absolute_difference_as_percent_of_the_mean_size": 1.7, "mean_absolute_difference_in_changes_between_members_as_percent_of_their_mean_size": 15.7}, "B2GP-PLYP-D3(BJ) against ωB97M-V": {"on_each_member's_sign": {"agree": 5, "disagree": 0}, "on_each_pair's_order": {"agree": 9, "disagree": 0, "too_close_to_tell": 1}, "mean_difference": 0.018, "mean_absolute_difference_as_percent_of_the_mean_size": 0.6, "mean_absolute_difference_in_changes_between_members_as_percent_of_their_mean_size": 8.6}, "CCSD(T) against ωB97M-V": {"on_each_member's_sign": {"agree": 5, "disagree": 0}, "on_each_pair's_order": {"agree": 9, "disagree": 0, "too_close_to_tell": 1}, "mean_difference": 0.088, "mean_absolute_difference_as_percent_of_the_mean_size": 0.8, "mean_absolute_difference_in_changes_between_members_as_percent_of_their_mean_size": 8.6}}}]}